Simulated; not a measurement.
{"formula": "Ag2HgSnTe2Se2", "space_group": "C2", "property": "infrared spectrum", "method": {"name": "r²SCAN+rVV10, from the harmonic vibrations at Γ and the Born charges, with the response to a field in r²SCAN", "program": "dft", "known_error": "In our tests of r²SCAN on 200 measured infrared and Raman lines of 41 crystals, half of the frequencies were within 1.6% and nine in ten within 7%, soft ones worst, but no intensity was compared with a measurement."}, "notes": ["By symmetry, the optical modes are 10A + 11B, seen in both Raman and infrared spectra.", "Only a few kinds of bond are examined in naming a mode's motion, so it may also stretch others.", "The lines are at their harmonic, transverse frequencies. Stability away from Γ wasn't calculated. Intensities are areas, averaged over directions and for a mole of the formula as it's written. A relative one has the largest as 100. Brackets give the direction of the field that is absorbed. Only the main shares of the kinetic energy are given.", "The remaining notes are on the crystal's structure and ground state.", "r²SCAN+rVV10 puts Cu's and Ag's filled d levels too high, so such a compound's gap is typically 0.6 to 1.1 eV too narrow, and can close.", "With spin–orbit coupling a gap in r²SCAN+rVV10 is usually too narrow, so it needn't be nearer the real one than the gap without."], "caution": "Some of these results are doubtful; see the notes after them.", "structure": {"cell": {"a": 13.912, "b": 6.209, "c": 6.188, "beta": 115.49}, "sites": [["Ag", "4c", 0.248, 0, 0.2865], ["Hg", "2a", 0, 0.5561, 0], ["Sn", "2b", 0, 0.0571, 0.5], ["Te", "4c", 0.1367, 0.7865, 0.861], ["Se", "4c", 0.1193, 0.2726, 0.3583]], "relaxed_in": "r²SCAN+rVV10", "starting_structure": "a calculated one from the Open Quantum Materials Database"}, "values": {"infrared_active_lines": 21, "strongest_line_cm-1": null}, "ground_state": {"method": "r²SCAN+rVV10", "program": "dft", "energy_above_hull_meV_per_atom": 39, "magnetic_order": "none"}, "notes_on_the_results": {"notes": ["In r²SCAN+rVV10 the least direct gap is only 0.12 eV, under our limit of 0.3 eV, below which the response to a field may not be converged. So the spectrum's numbers are only as calculated, and none but the number of lines counts as a value.", "The second strongest line, at 225 cm⁻¹, is 92% as strong as the strongest, so a small error could make them change places.", "The Born charges, as means over directions and each element's atoms, are 1.28 for Ag, 2.97 for Hg, 2.94 for Sn, −1.76 for Te and −2.47 for Se. A line's dipole needn't follow from the mean Born charges, since their principal values run from −2.64 to −0.94 for Te and from −3.69 to −1.53 for Se.", "The lowest frequency is too near zero to tell whether the crystal would distort, since for such a vibration a real one under 20 cm⁻¹ can't be told from an imaginary one.", "The highest longitudinal wave lies at 232 cm⁻¹.", "Spin–orbit coupling closes the gap in r²SCAN+rVV10, so these values, which leave it out, may be far off.", "The remaining notes are on the crystal's structure and ground state.", "The crystal's relaxation moved far from the starting structure."]}, "run_times": {"this_property": ["r²SCAN+rVV10 finite-difference Γ-point phonons with their ground state, 2 runs (8 atoms): 3.1 min (144 k-points) and 13 min (640 k-points) on 16 vCPUs (AMD EPYC).", "r²SCAN DFPT permittivity and Born charges with their ground state (8 atoms, 144 k-points, 648-point k-mesh for the density and further k-points of its own for the field's response): 2.3 min on 16 vCPUs (AMD EPYC).", "Together these used 4.9 vCPU-hours."]}}